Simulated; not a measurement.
{"formula": "Ca3Zn3Al2", "space_group": "Pnma", "property": "electric field gradients and quadrupole couplings", "method": {"name": "r²SCAN", "program": "dft", "known_error": "In our tests on 74 crystals, 83 quadrupole couplings of various elements lay typically 10% from the measured ones, and within 25% four times in five, though small ones can be far off."}, "notes": ["The gradients are for atoms at rest. Vzz is the tensor's principal value of largest size. A coupling is the size of eQVzz/h, for the isotope's tabulated quadrupole moment Q (Stone, IAEA, INDC(NDS)-0833, 2021). A site's number counts its element's sites in the structure's order."], "caution": "Some of these results are doubtful; see the notes after them.", "values": {"sites": {"Ca1": {"Vzz_1e21_V_per_m2": 1.8, "asymmetry": 0.44, "isotope": "43Ca", "quadrupole_coupling_size_MHz": 1.78, "highest_NQR_line_MHz": 0.373}, "Ca2": {"Vzz_1e21_V_per_m2": -1.16, "asymmetry": 0.49, "isotope": "43Ca", "quadrupole_coupling_size_MHz": 1.15, "highest_NQR_line_MHz": 0.24}, "Zn1": {"Vzz_1e21_V_per_m2": 2.89, "asymmetry": 0.54, "isotope": "67Zn", "quadrupole_coupling_size_MHz": 8.52, "highest_NQR_line_MHz": 2.43}, "Zn2": {"Vzz_1e21_V_per_m2": 5.34, "asymmetry": 0.74, "isotope": "67Zn", "quadrupole_coupling_size_MHz": 15.8, "highest_NQR_line_MHz": 4.35}, "Al": {"Vzz_1e21_V_per_m2": 1.63, "asymmetry": 0.47, "Vzz_axis": "at 85° to its shortest bond (to Zn)", "isotope": "27Al", "quadrupole_coupling_size_MHz": 5.76, "highest_NQR_line_MHz": 1.66}}}, "structure": {"cell": {"a": 8.352, "b": 14.92, "c": 5.978}, "sites": [["Ca", "4c", 0.1979, 0.25, 0.1133], ["Ca", "8d", 0.0514, 0.1078, 0.623], ["Zn", "4c", 0.3528, 0.25, 0.603], ["Zn", "8d", 0.1953, 0.0391, 0.1297], ["Al", "8d", 0.0932, 0.5955, 0.8906]], "relaxed_in": "r²SCAN", "starting_structure": "a calculated one from the Alexandria database"}, "ground_state": {"method": "r²SCAN", "program": "dft", "energy_above_hull_meV_per_atom": 46, "magnetic_order": "none"}, "notes_on_the_results": {"notes": ["By Löwdin's projections, Al's p orbital along the axis of Vzz holds 0.96 electrons, and the two across it 1.11 each on average. These counts move charge from anions to cations, so they compare only between sites with like neighbours, and to about 0.03 electron. In our tests an imbalance of under 0.2 electron followed the gradient poorly.", "At Ca1, Ca2, Zn1 and Zn2, a coarser mesh of k-points may change the gradient by up to a quarter, or by 0.04 × 10²¹ V/m² where it is small."]}, "run_times": {"this_property": ["r²SCAN single point with electric field gradients, 2 runs (32 atoms): 27 s (105 k-points) and 47 s (140 k-points) on 16 vCPUs (Intel Xeon).", "r²SCAN single point (32 atoms, 126 k-points): 96 s on 16 vCPUs (Intel Xeon).", "Together these used 45 vCPU-minutes."]}}